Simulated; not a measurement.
{"formula": "SrBi2Ta2O9", "space_group": "Cmc2_1", "property": "second-order optical susceptibility", "method": {"name": "r²SCAN perturbation theory to third order, for the electrons at low frequency with the ions held, on the structure from r²SCAN+rVV10", "program": "The DFT code, with our own scripts for the figures over directions", "known_error": "In our tests on 17 crystals with gaps over 1.5 eV in r²SCAN, a main entry was typically 15% from the one measured with infrared light and at worst 3 times it, in NaNO₂, and small entries were far rougher."}, "notes": ["The response has local fields but no excitons, and keeps r²SCAN's own gap, which is about 2.8 eV on its k-mesh, though a mesh can miss the band edges.", "d is half of χ⁽²⁾, in Voigt's notation with x, y and z along a, b and c. Symmetry, and Kleinman's at low frequency, gives the entries that aren't listed, and all change sign in the inverted crystal.", "A powder's d is Kurtz and Perry's root mean square over orientations, which ignores phase matching. The largest d is a size, without its sign.", "Miller's ratio is the powder's d over the cube of the mean linear susceptibility.", "Where a cation has a lone pair, as Pb, Bi and Sn can, r²SCAN can greatly overstate the polar distortion, as it did in PbTiO₃ and Sn₂P₂S₆.", "The tests that give the known error had no compound of Bi.", "The values leave out spin–orbit coupling.", "The remaining notes are on the crystal's structure and ground state.", "A crystal with this formula and space group has been made, but this one began from another, predicted structure, and needn't have the same arrangement of atoms.", "Without spin–orbit coupling, a wide gap in r²SCAN+rVV10 of an oxide of Bi is typically within about 10% of the measured edge of absorption.", "With spin–orbit coupling a gap in r²SCAN+rVV10 is usually too narrow, so it needn't be nearer the real one than the gap without."], "values": {"powder_d_pm_per_V": 1.79, "largest_d_with_pump_and_harmonic_polarised_alike_pm_per_V": 3.45, "light_polarised_for_that_d": "along c", "d_pm_per_V": {"d33": 3.44, "d32": -2.2, "d31": -0.1}, "refractive_indices_for_light_polarised": {"along a": 2.154, "along b": 2.09, "along c": 2.136}, "miller_ratio_pm_per_V": 0.041}, "measured": ["Measured on SrBi2Ta2O9 (Cmc21): refractive index 2.25 (film, at 1064 nm)."], "structure": {"cell": {"a": 30.001, "b": 5.529, "c": 5.512}, "sites": [["Sr", "4a", 0, 0.2452, 0], ["Bi", "8b", 0.1978, 0.2712, 0.4362], ["Ta", "8b", 0.0691, 0.2536, 0.4998], ["O", "4a", 0, 0.2088, 0.4981], ["O", "8b", 0.0556, 0.499, 0.7497], ["O", "8b", 0.0685, 0.0012, 0.2477], ["O", "8b", 0.131, 0.3241, 0.4983], ["O", "8b", 0.2154, 0.39, 0.7851]], "relaxed_in": "r²SCAN+rVV10", "starting_structure": "a calculated one from the Alexandria database"}, "ground_state": {"method": "r²SCAN+rVV10", "program": "dft", "energy_above_hull_meV_per_atom": 120, "magnetic_order": "none"}, "notes_on_the_results": {"notes": ["The remaining notes are on the crystal's structure and ground state.", "The crystal lies 120 meV per atom above another structure of this formula, a measured one (COD 1525918) in space group Cmc2_1 too but with its atoms arranged differently."]}, "run_times": {"this_property": ["r²SCAN DFPT Raman tensors and χ⁽²⁾ with their ground state (28 atoms, 20 k-points, further k-points of its own for the field's response): 5.7 min on 16 vCPUs (Intel Xeon)."]}}